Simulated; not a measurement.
{"material": "amorphous Si₆₅N₃₀O₅ at 2.504 g/cm³", "nominal_atomic_percent": {"N": 30.0, "O": 5.0, "Si": 65.0}, "how_its_cells_were_made": "Learned potentials (NEPs) cooled 6 melts of about 100 atoms (starting temperature 3100 to 3600 K) at 5.5 to 23 K/ps, at the stated density. Of several coolings of each, the amorphous one of lowest energy was annealed by the learned potential PET-MAD. The amorphous ones were 6 from NEP89. VASP, in r²SCAN+rVV10 without spin, then relaxed each glass's atoms at 0 K. Springs hindered gas molecules from forming while it was hot. The density is an input. So fast a quench leaves far more dangling bonds than a real film has, and the composition may really crystallise or unmix.", "cell": "Number 1 of 6. One cell's values scatter about the glass's.", "atoms_in_the_cell": {"N": 30, "O": 5, "Si": 65}, "structure": {"method": "A learned potential's quench, last relaxed in r²SCAN+rVV10 by our DFT code.", "cubic_cell_side_angstrom": 11.554, "positions_angstrom": {"N": [[10.39, 3.38, 10.73], [2.05, 9.46, 0.8], [7.2, 7.42, 11.08], [0.8, 8.14, 3.03], [4.21, 9.95, 2.43], [11.53, 9.33, 10.43], [0.38, 8.23, 7.87], [8.7, 11.42, 1.97], [1.52, 1.55, 4.86], [4.03, 0.23, 4.54], [1.7, 10.66, 3.46], [9.62, 0.88, 6.4], [5.4, 5.64, 0.86], [9.82, 6.09, 11.44], [2.29, 7.79, 9.84], [11.22, 10.53, 1.49], [0.33, 5.77, 9.66], [0.86, 7.16, 0.55], [10.66, 1.73, 1.43], [9.19, 9.09, 0.29], [9.39, 7.94, 9.27], [3.4, 7.38, 1.86], [4.61, 8.74, 11.26], [10.07, 10.41, 8.26], [5.0, 6.63, 9.55], [10.75, 0.35, 3.9], [0.35, 10.61, 6.04], [6.65, 9.82, 1.09], [9.94, 0.21, 10.76], [6.15, 0.38, 2.84]], "O": [[2.58, 1.42, 8.67], [9.95, 4.32, 8.29], [0.16, 0.91, 8.0], [0.79, 3.3, 8.74], [0.69, 1.45, 10.57]], "Si": [[4.66, 0.82, 11.55], [6.09, 6.06, 10.85], [1.27, 4.06, 0.96], [1.31, 8.49, 11.11], [3.35, 10.29, 3.92], [8.46, 7.63, 7.79], [3.35, 2.9, 11.52], [5.07, 3.92, 1.2], [1.72, 6.98, 2.07], [0.72, 11.51, 4.58], [0.26, 2.9, 4.64], [3.91, 2.32, 9.13], [9.03, 11.46, 9.28], [9.57, 7.51, 5.49], [8.38, 3.77, 8.32], [8.41, 8.66, 3.74], [6.99, 10.48, 9.39], [7.57, 1.18, 2.23], [5.42, 10.92, 1.68], [8.94, 7.57, 10.94], [10.49, 10.21, 11.49], [3.3, 9.1, 6.04], [0.05, 5.87, 11.4], [2.05, 4.93, 3.03], [0.22, 7.54, 4.61], [9.96, 1.61, 4.88], [6.54, 2.29, 0.35], [7.96, 6.29, 3.66], [8.99, 4.43, 2.41], [6.6, 9.45, 5.03], [6.75, 9.25, 7.39], [0.99, 9.7, 2.2], [7.47, 5.59, 7.28], [4.29, 4.37, 3.37], [5.82, 0.11, 4.51], [5.82, 7.25, 4.23], [8.94, 5.21, 5.47], [11.15, 4.22, 9.34], [11.18, 3.17, 2.31], [6.35, 8.98, 11.16], [2.3, 5.61, 6.83], [4.78, 6.44, 2.31], [4.0, 8.06, 9.74], [10.35, 0.24, 2.25], [4.73, 3.31, 5.49], [5.28, 6.01, 7.91], [8.28, 9.76, 1.66], [0.81, 5.16, 5.04], [10.75, 8.96, 8.9], [3.96, 4.12, 7.56], [9.15, 4.44, 0.02], [6.71, 1.97, 5.64], [0.98, 8.95, 6.35], [3.21, 1.64, 4.93], [7.21, 3.97, 10.36], [5.03, 0.18, 9.3], [10.83, 11.42, 7.13], [1.29, 6.88, 8.66], [8.38, 1.53, 7.48], [8.19, 2.72, 3.89], [1.05, 1.73, 9.01], [10.76, 1.72, 11.25], [4.49, 9.67, 8.03], [3.64, 8.91, 1.16], [4.13, 6.93, 6.03]]}}, "density": {"method": "It's an input.", "g_per_cm3": 2.5}, "pressure": {"method": "The static pressure at that density, in r²SCAN+rVV10 by our DFT code.", "known_error": "It was within 1.5 GPa of VASP's in 19 films. It depends on the quench, and isn't a prediction of a deposited film's stress.", "gpa": -1.9}, "thermal_conductivity": {"method": "Calculated by the harmonic theory of Allen and Feldman, in r²SCAN+rVV10 without spin, by our plane-wave PAW DFT code. That relaxed the cell's atoms again at its volume, to 0.003 eV/Å, and found its force constants by perturbation theory, at 500 eV and the k-point (¼, ¼, ¼). They were interpolated to 4×4×4 wavevectors, with the long-ranged forces of the Born charges. A mode's diffusivity sums its couplings to the others by the heat flux, and we gave that sum's delta function a Gaussian's standard deviation of 1.4 meV, which is four spacings of the lower half of the modes. The modes have Bose–Einstein statistics, and the structure is frozen at every temperature. Anharmonicity, the long free paths of sound waves, any electrons' heat and a film's interfaces are left out.", "known_error": "It failed its check, and can read far too low. For 17 films of silicon nitride, silicon and carbon at room temperature, it gave a median 0.7 of the measured value, and 0.4 to 1.0 for eight in ten. It told them apart no better than one constant does. Hydrogenated silicon came out at a third of the measured value, and a bulk diamond-like carbon at under a tenth. Three carbon films read 0.8 to 1.5 at room temperature, and 0.4 to 0.9 at 100 K.", "cautions": ["Some of these results are doubtful; see the notes after them."], "at_300_k_w_per_m_k": 0.897, "along_x_y_and_z_at_300_k_w_per_m_k": [0.931, 0.862, 0.898], "by_temperature_w_per_m_k": {"100 K": 0.435, "150 K": 0.63, "200 K": 0.758, "250 K": 0.841, "300 K": 0.897, "400 K": 0.965, "500 K": 1.0, "600 K": 1.03}, "notes_on_the_results": {"cautions": ["In this cell, halving or doubling the Gaussian changes the value at 100 K by 13%."]}}, "dielectric_response": {"method": "Perturbation theory in r²SCAN+rVV10 by our DFT code, on a shifted 2×2×2 mesh, with the ions' part from the harmonic modes at Γ. One soft mode can dominate that part in a cell.", "known_error": "These weren't checked against measurements, and defect levels in a quenched cell's gap can inflate them. In 16 cells the electronic constant was a median 7% above that of a method in VASP, and the static one 11%.", "electronic_dielectric_constant": 10.1, "static_dielectric_constant": 13.4, "mean_born_charges_e": {"N": -3.12, "O": -2.34, "Si": 1.62}}, "run_times": ["r²SCAN+rVV10 relaxation, perturbation theory with a field and Allen–Feldman sums in our DFT code (100 atoms): 652 s on 16 vCPUs (AMD EPYC)."]}